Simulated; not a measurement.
{"formula": "Cu3(PO4)2", "space_group": "P-1", "property": "dielectric response", "method": {"name": "r²SCAN finite displacements for the vibrations and the Born charges, by forces and Berry phases, and HSE06 perturbation theory for the electronic permittivity, at 0 K, in its magnetic order", "program": "dft", "known_error": "In our tests of this method on magnetic insulators in which HSE06 gave a value, most of them with a U, the electronic permittivity was typically 5% from the measured one (12 crystals, whose mean errors reached 10%), and the static one typically 7% (15, many measured at room temperature, whose mean errors reached 21%)."}, "notes": ["Perturbation theory here doesn't take r²SCAN with spin, so the electronic permittivity is HSE06's, on the same structure.", "The indices and the reflectance, at normal incidence, hold well below the gap and above the vibrations, and the polarisability is by Clausius and Mossotti's relation. A single permittivity is a mean over directions, and the single index and the reflectance follow from the mean electronic permittivity. The principal indices are listed lowest first, and the birefringence is their spread.", "Tensors have x along a and y in the plane of a and b, and a Born tensor is that of the atom at its site's listed position, with a row for each direction of the field. An element's sites are numbered in the structure's order.", "The listed frequencies are harmonic, at Γ and transverse, with each degenerate set given once. Stability away from Γ wasn't calculated.", "The remaining notes are on the crystal's structure and ground state.", "r²SCAN can choose the wrong magnetic order, or give one to a crystal that really has none."], "caution": "Some of these results are doubtful; see the notes after them.", "values": {"static_permittivity": 7.54, "electronic_permittivity": 3.31, "ionic_permittivity": 4.24, "refractive_index": 1.82, "principal_refractive_indices": [1.745, 1.801, 1.906], "birefringence": 0.161, "reflectance_below_the_gap": 0.084, "electronic_polarisability_Å3_per_formula_unit": 14.8, "static_permittivity_tensor": [[7.54, 0.58, -0.09], [0.58, 8.43, 0.18], [-0.09, 0.18, 6.66]], "electronic_permittivity_tensor": [[3.38, -0.22, 0.19], [-0.22, 3.31, -0.02], [0.19, -0.02, 3.24]], "born_charges_e": [{"site": "Cu1", "mean": 1.95, "tensor": [[2.57, -0.03, 0.4], [-0.06, 1.97, -0.3], [0.28, -0.36, 1.33]]}, {"site": "Cu2", "mean": 2.23, "tensor": [[2.04, -0.25, 0.17], [-0.52, 2.19, 0.16], [0.27, 0.05, 2.48]]}, {"site": "P", "mean": 3.94, "tensor": [[4.06, -0.46, -0.13], [-0.09, 3.94, -0.01], [-0.04, 0.46, 3.83]]}, {"site": "O1", "mean": -1.77, "tensor": [[-1.85, 0.83, -0.19], [0.67, -2.23, 0.42], [-0.18, 0.27, -1.23]]}, {"site": "O2", "mean": -1.73, "tensor": [[-1.65, -0.31, 0.57], [-0.21, -1.18, -0.08], [0.54, 0.06, -2.37]]}, {"site": "O3", "mean": -1.8, "tensor": [[-2.69, 0.07, -0.4], [0.19, -1.49, 0.31], [-0.44, 0.18, -1.23]]}, {"site": "O4", "mean": -1.85, "tensor": [[-1.19, 0.14, -0.22], [0.01, -2.2, -0.64], [-0.3, -0.83, -2.14]]}], "infrared_active_frequencies_cm-1": [102, 133, 163, 208, 263, 274, 313, 377, 397, 408, 509, 562, 597, 636, 893, 934, 1003, 1097], "permittivity_that_each_adds": [0.77, 0.22, 0.68, 0.1, 0.35, 0.05, 0.42, 0.19, 0.16, 0.08, 0.05, 0.09, 0.14, 0.15, 0.31, 0.09, 0.19, 0.21], "other_optical_frequencies_cm-1": [83, 133, 170, 196, 208, 253, 279, 341, 394, 427, 491, 564, 601, 629, 929, 939, 1012, 1097], "highest_polar_longitudinal_frequency_cm-1": 1204}, "measured": ["Measured: static permittivity 7.33 (polycrystal, microwave measurement at 10.18 GHz)."], "structure": {"cell": {"a": 4.843, "b": 5.359, "c": 6.175, "alpha": 72.95, "beta": 87.23, "gamma": 68.59}, "sites": [["Cu", "1a", 0, 0, 0], ["Cu", "2i", 0.273, 0.2192, 0.3182], ["P", "2i", 0.3589, 0.3445, 0.7802], ["O", "2i", 0.154, 0.6397, 0.6573], ["O", "2i", 0.2276, 0.2242, 0.0064], ["O", "2i", 0.332, 0.6607, 0.168], ["O", "2i", 0.3757, 0.1413, 0.6378]], "relaxed_in": "r²SCAN", "starting_structure": "a calculated one from the Materials Project"}, "ground_state": {"method": "r²SCAN", "program": "dft", "energy_above_hull_meV_per_atom": 0, "magnetic_order": "antiferromagnetic"}, "notes_on_the_results": {"notes": ["Of the 4.24 that the ions add to the mean permittivity, 0.77 comes from the vibration at 102 cm⁻¹ (kinetic energy 81% Cu and 14% O), 0.68 from that at 163 cm⁻¹ (65% O and 31% Cu) and 0.42 from that at 313 cm⁻¹ (60% Cu and 35% O). The polar vibrations' mean frequency, weighted by what each adds and taken over inverse squares, is 182 cm⁻¹.", "The lowest optical vibration's kinetic energy is 85% Cu and 13% O, and the highest one's 60% O and 40% P.", "Where the gap without exact exchange is narrow or closed, as it is here, HSE06's electronic permittivity can be far off.", "The structure's symmetry forbids piezoelectricity.", "For comparison, the crystal was relaxed again and calculated wholly in PBEsol, with a U of 7 eV on Cu. Its volume there is 0.7% smaller. That gives a mean electronic permittivity of 4.30 and a static one of 8.89, with the lowest vibration at 91 cm⁻¹. That relaxation, and any run in PBEsol with phonons or Berry phases, count in this record's times, but not in its values.", "The remaining notes are on the crystal's structure and ground state.", "Without a U, the gap in r²SCAN of a compound with moments on an open d shell can be several times too narrow."]}, "run_times": {"this_property": ["r²SCAN finite-difference Γ-point phonons with their ground state (26 atoms, 96 k-points, spin-polarised): 1.8 h on 16 vCPUs (Intel Xeon).", "r²SCAN single point with Berry-phase polarisation, 40 runs (26 atoms, 224 k-points, spin-polarised): 3.5 to 13 min each on 16 vCPUs, summing to 4.0 h.", "HSE06 single point (26 atoms, 32 k-points, spin-polarised): 55 s on 16 vCPUs (AMD EPYC).", "HSE06 DFPT permittivity and Born charges with their ground state (26 atoms, 32 k-points, spin-polarised): 27 min on 32 vCPUs (AMD EPYC).", "PBEsol+U single point, 3 runs (26 atoms, spin-polarised): from 7 s (40 k-points) to 35 s (160 k-points) on 16 vCPUs, summing to 50 s.", "PBEsol+U search for the lowest filling of the orbitals (26 atoms, 12 k-points, spin-polarised, light settings): 26 s on 4 vCPUs (AMD EPYC).", "PBEsol+U relaxation (26 atoms, 40 k-points, spin-polarised, 8 steps): 16 s on 16 vCPUs (AMD EPYC).", "PBEsol+U single point with band energies, 3 runs (26 atoms, 160 k-points, spin-polarised): from 20 s (bands at 45 k-points) to 40 s (bands at 156 k-points) on 16 vCPUs (AMD EPYC), summing to 89 s.", "PBEsol+U DFPT Γ-point phonons, permittivity and Born charges with their ground state (26 atoms, 60 k-points, 144-point k-mesh for the field's response in a reduced basis, spin-polarised): 61 min on 16 vCPUs (AMD EPYC).", "Together these used 125 vCPU-hours."]}}